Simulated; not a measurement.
{"formula": "La6Ni3Zn", "space_group": "P2_1/m", "property": "magnetic ground state among collinear orders", "method": {"name": "r²SCAN", "program": "dft", "known_error": "On metals with no moment on V to Ni or in an f shell in our tests, it told rightly whether a magnet has a net moment or is an antiferromagnet in 4 of 7, gave moments to 7 of 18 that have no magnetic order, and made weak magnets' moments several times too large. Its competing phases and elements may have used any of our builds. Put on one zero, their energies agreed within 0.13 meV per atom in nine of ten, but about one magnetic run in fifty ended in another state."}, "notes": ["The moments are spins alone, and a site's is that within a sphere whose radius is about 0.4 of its atom's shortest bond.", "A label such as La3 counts that element's sites, in the structure's order.", "The polarisation is averaged over about 0.1 eV."], "caution": "Some of these results are doubtful; see the notes after them.", "structure": {"cell": {"a": 11.084, "b": 3.919, "c": 13.824, "beta": 109.84}, "sites": [["La", "2e", 0.0063, 0.25, 0.117], ["La", "2e", 0.2367, 0.25, 0.7949], ["La", "2e", 0.3285, 0.25, 0.3208], ["La", "2e", 0.3424, 0.25, 0.5912], ["La", "2e", 0.6469, 0.25, 0.9378], ["La", "2e", 0.9359, 0.25, 0.5905], ["Ni", "2e", 0.1691, 0.25, 0.9876], ["Ni", "2e", 0.5716, 0.25, 0.5243], ["Ni", "2e", 0.8533, 0.25, 0.3635], ["Zn", "2e", 0.5506, 0.25, 0.2142]], "relaxed_in": "r²SCAN", "starting_structure": "a calculated one from the Alexandria database"}, "values": {"magnetic_order": "ferromagnetic", "kind_of_order_is_decided_in_this_method": false, "net_moment_μB_per_formula_unit": 0.6, "magnetisation_T": 0.025, "site_moments_μB": {"La3": 0.06, "La6": 0.06, "Ni2": 0.03, "Ni3": 0.03}, "spin_polarisation_at_fermi_level_percent": 5, "list_of_orders": [{"order": "parallel spins", "energy_meV_per_magnetic_atom": 0}, {"order": "no moments", "energy_meV_per_magnetic_atom": 6.6}]}, "ground_state": {"method": "r²SCAN", "program": "dft", "energy_above_hull_meV_per_atom": 66}, "notes_on_the_results": {"notes": ["By their coarse meshes of k-points, the list's energies can be several meV off.", "The magnetic order is undecided, since a rougher run with opposed spins, which are slight within the atomic spheres, ended near or below parallel spins and wasn't followed up. The values are for the lowest of the other states. DFT often gives a metal weak moments that the real one lacks, so this one's may not be real.", "No state is clearly lower than this one, of those found from 11 collinear starts. The list's distances and energies, per magnetic atom, are from rougher runs with fewer k-points, on the structure relaxed from parallel spins. With the full k-points, and relaxed only where that promised a gain, the best other state lies 6.3 meV per magnetic atom higher. One rougher run, whose opposed spins are slight within the atomic spheres, ended 1.7 meV per magnetic atom above parallel spins, and isn't counted among the other states. So parallel spins may lead by less or not at all. The atoms that count as magnetic here are 1/3 of the La and 2/3 of the Ni."]}}